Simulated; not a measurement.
{"material": "amorphous Si₉₁Al₉ oxynitride with 73% N", "nominal_atomic_percent": {"Al": 3.7, "N": 42.99, "O": 15.9, "Si": 37.41}, "how_its_cells_were_made": "The learned potential PET-MAD-S 1.6 cooled 6 melts of about 101 atoms (starting temperature 3700 to 4200 K) at 81 to 92 K/ps, with its pressure corrected to DFT's, to 45% of their starting temperature, and then to 300 K in a few ps. VASP, in r²SCAN+rVV10 without spin, then relaxed each glass's atoms and volume at 0 K. Springs kept the hot anions from pairing. So fast a quench leaves more disorder than a real glass has, and the composition may really crystallise or unmix.", "cells": 6, "density": {"method": "The volume that VASP's r²SCAN+rVV10 gave after the learned potential's quench.", "known_error": "It was 4% from the measured density (root mean square) in 45 oxide glasses and dense films.", "g_per_cm3": 2.96}, "thermal_conductivity": {"method": "Calculated by the harmonic theory of Allen and Feldman, in r²SCAN+rVV10 without spin, by our plane-wave PAW DFT code. That relaxed each cell's atoms again at its volume, to 0.003 eV/Å, and found its force constants by perturbation theory, at 500 eV and Γ. They were interpolated to 4×4×4 wavevectors, with the long-ranged forces of the Born charges. A mode's diffusivity sums its couplings to the others by the heat flux, and we gave that sum's delta function a Gaussian's standard deviation of 1.7 to 1.8 meV, which is four spacings of the lower half of the modes. The modes have Bose–Einstein statistics, and the structure is frozen at every temperature. Anharmonicity, the long free paths of sound waves, any electrons' heat and a film's interfaces are left out.", "known_error": "It usually reads low, and it failed its check on films. For about 55 bulk oxide glasses at room temperature, it gave a median 0.8 of the measured value, and 0.65 to 1.1 for eight in ten. About a quarter of those were measured as diffusivities, which we multiplied by our own heat capacities. For 19 oxide and nitride films the median was 0.8 too, but that range was 0.5 to 1.6, and it predicted the changes between one laboratory's films no better than assuming none. In–Zn and In–Ga–Zn oxides read 0.45 to 0.75, and no oxide of Hf or Zr could be checked. Other temperatures are nearly unchecked, and the cold values can be much lower still, as Si₃N₄'s was at 100 K.", "numerical_tests": "In tests on three to fourteen oxide cells each, other k-points, a higher cutoff or HSE06 moved the value at 300 K by under 2%. Twice the atoms moved Al₂O₃'s by 2%, and SiO₂'s by −1 ± 8%. VASP's force constants, with our own sum, agreed within 3% in two cells.", "cautions": ["Some of these results are doubtful; see the notes after them."], "at_300_k_w_per_m_k": 1.35, "its_standard_error_over_the_cells": 0.03, "by_cell_at_300_k_w_per_m_k": {"1": 1.27, "2": 1.3, "3": 1.4, "4": 1.32, "5": 1.36, "6": 1.45}, "thermal_diffusivity_at_300_k_mm2_per_s": 0.653, "by_temperature_w_per_m_k": {"100 K": 0.493, "150 K": 0.799, "200 K": 1.04, "250 K": 1.22, "300 K": 1.35, "400 K": 1.53, "500 K": 1.65, "600 K": 1.72}, "notes_on_the_results": {"cautions": ["In every cell, halving or doubling the Gaussian changes the value at 100 K by 14 to 19%."]}}, "minimum_thermal_conductivity": {"method": "Cahill and Pohl's formula, for comparison, with the speeds of sound from Voigt's averages of VASP's r²SCAN+rVV10 elastic constants. For those a learned potential proposed how the ions follow a strain.", "known_error": "For about 75 oxides and nitrides, the value at 300 K was a median 1.0 times the measured one, and 0.7 to 1.6 for eight in ten. Such cells' Young's moduli average about a fifth under the measured ones, so the speeds are probably a tenth low.", "longitudinal_and_transverse_speeds_km_per_s": [9.33, 5.43], "at_300_k_w_per_m_k": 1.5, "at_high_temperature_w_per_m_k": 2.2}, "thermodynamics": {"method": "Our harmonic sums over the same r²SCAN+rVV10 modes of our DFT code, at constant volume.", "known_error": "They weren't checked against measurements. They leave out anharmonicity, expansion, the glass transition and the configurational entropy.", "heat_capacity_j_per_g_k": {"100 K": 0.176, "150 K": 0.328, "200 K": 0.47, "250 K": 0.594, "300 K": 0.699, "400 K": 0.857, "500 K": 0.962, "600 K": 1.03}, "vibrational_entropy_at_300_k_j_per_k_and_mole_of_atoms": 10.7, "zero_point_energy_mev_per_atom": 109.0}, "vibrations": {"method": "Our sums over the same harmonic r²SCAN+rVV10 modes and Allen–Feldman diffusivities of our DFT code, with the cells pooled. A participation ratio is 1 where all atoms share a mode's energy equally.", "known_error": "They weren't checked against measurements. In four cells of various glasses, VASP's wavenumbers agreed within about 5 cm⁻¹ (root mean square). So small a cell describes the lowest band poorly, and overstates a localised mode's participation ratio.", "columns": ["per cent of the modes", "their mean diffusivity in mm²/s", "per cent of the conductivity at 300 K", "their mean participation ratio at Γ", "per cent of the infrared intensity at Γ, by the Born charges of every cell"], "by_wavenumber_per_cm": {"0 to 100": [1.0, 2.623, 7.4, 0.25, 0.0], "100 to 200": [7.9, 0.955, 19.6, 0.45, 0.6], "200 to 300": [12.0, 0.777, 22.5, 0.47, 1.4], "300 to 400": [13.5, 0.713, 20.9, 0.49, 3.2], "400 to 500": [12.1, 0.565, 12.9, 0.48, 7.2], "500 to 600": [8.1, 0.506, 6.5, 0.44, 5.5], "600 to 700": [8.6, 0.4, 4.4, 0.39, 6.6], "700 to 800": [9.1, 0.234, 2.2, 0.3, 15.0], "800 to 900": [8.4, 0.217, 1.5, 0.23, 22.7], "900 to 1000": [7.3, 0.235, 1.1, 0.21, 18.9], "1000 to 1100": [6.5, 0.266, 0.8, 0.19, 12.0], "1100 to 1200": [4.4, 0.239, 0.4, 0.11, 5.6], "1200 to 1300": [1.0, 0.066, 0.0, 0.04, 1.0], "1300 to 1400": [0.1, 0.011, 0.0, 0.02, 0.2]}}, "dielectric_response": {"method": "Perturbation theory in r²SCAN+rVV10 by our DFT code, on a shifted 2×2×2 mesh, with the ions' part from the harmonic modes at Γ. One soft mode can dominate that part in a cell, so these are medians over every cell.", "known_error": "These weren't themselves checked against measurements. In 356 oxide cells both constants were a median 2% above those of a method in VASP, whose static constant erred by about 25% against measured oxides. That one was 1.6 to 1.8 times too high for five of nine films with much La or Zr, and only 0.4 to 0.6 of the four highest measured constants, those of Nb₂O₅, SrTa₂O₆, LaLuO₃ and a bismuth borate.", "electronic_dielectric_constant": 3.71, "static_dielectric_constant": 7.7, "mean_born_charges_e": {"Al": 2.8, "N": -2.34, "O": -2.0, "Si": 3.26}}, "run_times": ["r²SCAN+rVV10 relaxation, perturbation theory with a field and Allen–Feldman sums in our DFT code, 6 runs (100 to 102 atoms): 223 to 351 s each on 16 vCPUs (AMD EPYC)."]}